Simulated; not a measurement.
{"formula": "Ce6Mg23As", "space_group": "Fm-3m", "property": "optical response and colour of a metal", "method": {"name": "r²SCAN", "program": "dft", "known_error": "In our tests on 21 metals, its reflectance near 633 nm missed the measured one by 4 percentage points in the median, but by 19 to 28 in copper, TiN and AuAl₂, and in an earlier test by 38 in VN."}, "notes": ["The spectrum is that of independent particles, without local fields or spin–orbit coupling. The free electrons' damping isn't calculated, but taken as 0.1 eV. The transitions between bands are smeared by 0.1 eV, and their lifetimes, which would smooth peaks and dips, are left out.", "A reflectance is a flat surface's at normal incidence, and the colour is that of its mirror reflection in daylight. They and ε are means over polarisations. The film is free-standing and has that mean ε, and the sunlight is AM1.5G. The sphere is far smaller than the wavelength, and a value for a range is a mean over photon energy. The dip is the lowest clear local minimum from 390 to 750 nm, and its place is only rough.", "These are the figures of the magnetic order that is given, and can change much with that order. The plasma energy and colour can be far off if the moments are false. Correlation, which makes the electrons of a narrow f band heavier, is left out, so the real plasma energies are probably lower. r²SCAN misplaces the f levels of Ce, so the transitions from or to them are unreliable.", "The lowest plasmon is taken as the first energy at which ε₁ rises through zero with an ε₂ under 2, or under 5 if that zero is sharp. The strongest peak of energy loss can lie far higher. Over 8 eV ε₁ often grazes zero, so the plasmon can be many eV wide, and another zero could have counted. Its energy hasn't been tested against measurement.", "The remaining notes are on the crystal's structure and ground state.", "r²SCAN leaves the 4f electron of trivalent Ce at the Fermi level, which can make an insulator a metal. A partly filled 4f shell has several states in r²SCAN, and a calculation can end in one that is up to 0.1 eV per atom above the lowest.", "r²SCAN can give a metal moments that are too large, or that the real one lacks, and can choose the wrong order."], "caution": "The crystal's structure or ground state is in some doubt; see the notes after the results.", "values": {"unscreened_plasma_energy_of_free_electrons_eV": 1.98, "lowest_plasmon_eV": 10.99, "interband_onset_eV": null, "reflectance_percent": {"450 nm": 60, "550 nm": 58, "633 nm": 61, "650 nm": 61}, "permittivity_at_633_nm": {"ε1": -7.2, "ε2": 17}, "dip_in_reflectance": {"wavelength_nm": 530, "reflectance_percent": 58}, "interband_ε2": {"0.5 eV": 89, "0.75 eV": 76, "1 eV": 50, "1.25 eV": 36, "1.5 eV": 28, "2 eV": 17, "3 eV": 11, "5 eV": 3.2}, "plasmonic_quality_−ε1/ε2_at_633_nm": 0.43, "colour_CIELAB": {"L*": 81, "a*": 2, "b*": -1, "C*": 2}, "sunlight_absorbed_by_an_opaque_piece_percent": 34, "daylight_through_a_10_nm_film_percent": 26, "absorption_of_a_small_sphere_in_water_um2_per_um3": {"400 to 700 nm": 18, "700 to 1350 nm": 4.3}, "mean_interband_ε2_from_800_to_2500_nm": 54}, "structure": {"cell": {"a": 14.567}, "sites": [["Ce", "24e", 0.295, 0, 0], ["Mg", "4a", 0, 0, 0], ["Mg", "24d", 0, 0.25, 0.25], ["Mg", "32f", 0.1221, 0.1221, 0.1221], ["Mg", "32f", 0.3281, 0.3281, 0.3281], ["As", "4b", 0.5, 0.5, 0.5]], "relaxed_in": "r²SCAN", "starting_structure": "a measured one from the Crystallography Open Database"}, "ground_state": {"method": "r²SCAN", "program": "dft", "energy_above_hull_meV_per_atom": 0, "magnetic_order": "ferromagnetic", "kind_of_order_is_decided_in_this_method": false}, "notes_on_the_results": {"notes": ["The mean ε₁ first rises through zero at 0.30 eV, but with an ε₂ of 116 that is too damped to count as a plasmon. The lowest zero that is sharp, or has little loss, is the plasmon at 10.99 eV.", "The mean ε₂ of the transitions between bands is already over 1 at 0.3 eV, the lowest energy that is looked at, so no onset is given. A clear window, in which it stays under 1 just above the plasmon, is looked for only where the plasmon lies under 5 eV.", "The absorption of a small sphere of it in water has no strong, clear peak between 0.5 and 5 eV, but rises to 163 μm² per μm³ by 5 eV. The sphere's plasmon needs ε₁ near −3.5 and a small ε₂.", "The remaining notes are on the crystal's structure and ground state.", "The magnetic order is undecided, since the lowest states are too close to rank with confidence."]}, "run_times": {"this_property": ["r²SCAN single point with independent-particle optics (30 atoms, 128 k-points, 284 empty bands, k·p interpolation between the k-points, spin-polarised): 56 min on 16 vCPUs (AMD EPYC)."]}}